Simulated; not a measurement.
{"formula": "Cu2ZnSiTe4", "space_group": "I-42m", "property": "electronic permittivity and Born charges", "method": {"name": "HSE06 perturbation theory, with the ions held, on the structure from r²SCAN+rVV10", "program": "dft", "known_error": "In our tests of HSE06 on 19 crystals without moments, the electronic permittivity was typically 2% from the measured one, and at worst 35% too low."}, "notes": ["The structure's stability wasn't tested in HSE06.", "The values leave out spin–orbit coupling.", "The remaining notes are on the crystal's structure and ground state.", "r²SCAN+rVV10 puts Cu's and Ag's filled d levels too high, so such a compound's gap is typically 0.6 to 1.1 eV too narrow, and can close.", "With spin–orbit coupling a gap in r²SCAN+rVV10 is usually too narrow, so it needn't be nearer the real one than the gap without."], "caution": "Some of these results are doubtful; see the notes after them.", "values": {"electronic_permittivity": null, "refractive_index": null, "principal_refractive_indices": null, "birefringence": null, "reflectance_below_the_gap": null, "electronic_polarisability_Å3_per_formula_unit": null, "electronic_permittivity_tensor": null, "born_charges_e": null}, "structure": {"cell": {"a": 5.948, "c": 11.838}, "sites": [["Cu", "4d", 0, 0.5, 0.25], ["Zn", "2a", 0, 0, 0], ["Si", "2b", 0, 0, 0.5], ["Te", "8i", 0.2423, 0.2423, 0.3703]], "relaxed_in": "r²SCAN+rVV10", "starting_structure": "a calculated one from the Materials Project"}, "ground_state": {"method": "r²SCAN+rVV10", "program": "dft", "energy_above_hull_meV_per_atom": 9, "magnetic_order": "none"}, "notes_on_the_results": {"notes": ["The numbers that follow are only as calculated, and are too unsure to count as results. The response to a field didn't converge with the k-points of our usual mesh, and no finer one was run.", "Electronic permittivity ε∞, with the ions held: 8.41 in the plane of a and b and 8.85 along c, with a mean of 8.56. Well below the gap and above the vibrations, the mean gives a refractive index of 2.925, and the birefringence is 0.075, with the higher index for a field along c.", "Born charges in e, as means over directions: Cu +0.71, Zn +2.17 (principal values +1.70, +2.40 and +2.40), Si +2.15, Te −1.44 (principal values −2.09, −1.29 and −0.93).", "Where the gap without exact exchange is narrow or closed, as it is here, HSE06's electronic permittivity can be far off."]}, "run_times": {"this_property": ["HSE06 single point (8 atoms, 36 k-points): 67 s on 16 vCPUs (Intel Xeon).", "HSE06 DFPT permittivity and Born charges with their ground state (8 atoms, 36 k-points): 35 min on 16 vCPUs (Intel Xeon).", "Together these used 9.6 vCPU-hours."]}}